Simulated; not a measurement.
{"formula": "ScHfN2", "space_group": "P4/mmm", "property": "surface energy and work function", "of": {"face": "(0 0 1)", "terminations": ["ScN, with HfN at 2.25 Å beneath it as cut", "HfN, with ScN at 2.25 Å beneath it as cut"]}, "method": {"name": "r²SCAN on a slab", "program": "dft", "known_error": "In our r²SCAN tests, work functions were 0.2 eV too low on average and up to 0.7 (37 faces of 16 crystals), and five elements' mean surface energies within 21% of measurement; compounds' are untested."}, "notes": ["The surface stress is rough: in our test on one face of a metal, it went from 0.8 to 1.9 N/m with the mesh and the thickness.", "The cut breaks 39.4 Sc–Hf (3.18 Å), 9.8 Hf–N (2.25 Å) and 9.8 Sc–N (2.25 Å) bonds per nm², for the two new faces together.", "The slab's two sides differ, so its energy and stress are their means, and any pair of numbers is in the order of the terminations.", "The slab is bare and stoichiometric. A learned potential (PET-OMat) chose its cut and starting positions, from which r²SCAN relaxed it, with its middle held. A reconstruction may have been missed, and no other thickness was tried.", "The values leave out spin–orbit coupling."], "structure": {"cell": {"a": 3.187, "c": 4.494}, "sites": [["Sc", "1a", 0, 0, 0], ["Hf", "1d", 0.5, 0.5, 0.5], ["N", "1b", 0, 0, 0.5], ["N", "1c", 0.5, 0.5, 0]], "relaxed_in": "r²SCAN", "starting_structure": "a calculated one from the Open Quantum Materials Database", "slab": {"atoms": 12, "thickness_A": 13.5, "surface_cell": {"a": 3.19, "b": 3.19, "gamma": 90.0}}}, "values": {"mean_surface_energy_J_per_m2": 1.62, "work_function_eV": [1.93, 1.88], "mean_tensile_surface_stress_averaged_over_directions_N_per_m": 3.6, "outer_atoms_move_out_from_slab_middle_A": [{"Sc": -0.04, "N": -0.03}, {"Hf": -0.12, "N": 0.05}]}, "ground_state": {"method": "r²SCAN", "program": "dft", "energy_above_hull_meV_per_atom": 0, "magnetic_order": "none"}, "run_times": {"this_property": ["The learned potential PET-OMat, first guess at the structure, which DFT may not use (4 atoms): 9 s on 4 vCPUs (AMD EPYC).", "The learned potential PET-OMat, screening and relaxations of candidate slabs, 3 runs (at most 112 atoms): from 25 s (1 face) to 1.8 min (13 faces) on 16 vCPUs (AMD EPYC), summing to 2.8 min.", "r²SCAN relaxation in a fixed cell, 3 runs (cell with vacuum): from 12 s (12 atoms, 144 k-points, 5 steps) to 44 s (40 atoms, 54 k-points, 6 steps) on 16 vCPUs (AMD EPYC), summing to 84 s.", "r²SCAN single point, 3 runs: from 8 s (8 atoms, 2,457 k-points) to 49 s (40 atoms, 117 k-points, cell with vacuum) on 16 vCPUs (AMD EPYC), summing to 85 s.", "r²SCAN single point, 3 runs: from 11 s (4 atoms, 4,335 k-points) to 30 s (4 atoms, 4,524 k-points) on 4 vCPUs (AMD EPYC), summing to 68 s.", "Together these used 95 vCPU-minutes.", "These runs were for 3 cuts of its faces together."]}}